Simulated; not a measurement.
{"formula": "MnGe", "space_group": "P2_13", "property": "dilute substitutional solute", "of": {"solute": "P"}, "method": {"name": "r²SCAN supercell, relaxed in a fixed cell and corrected for its strain", "program": "dft", "known_error": "In pure non-magnetic metals, plain r²SCAN missed 22 measured heats of solution by 0.13 eV on average and up to 0.5, 32 changes of volume by 0.6 Å³ and up to 3.8, with transition metals' the worst, and 18 bindings with a vacancy by 0.07 eV and up to 0.2, and all three heats at saturation were 0.3 to 0.7 eV too high; no compound was checked; no magnet was checked in this functional."}, "notes": ["One atom of P took the place of one of Ge or Mn in an antiferromagnetic supercell of 64 atoms that repeats every 9.7 Å, and the atoms were relaxed in the fixed cell. Each of four unlike sites was calculated.", "The remaining notes are on the crystal's structure and ground state.", "A real form can lie above another if it is made at high pressure or temperature. DFT can also misrank two forms, as r²SCAN puts rutile above anatase, and hcp Co above bcc.", "A non-collinear magnetic order, of which none was calculated, may be lower.", "r²SCAN can give a metal moments that are too large, or that the real one lacks, and can choose the wrong order.", "r²SCAN's large moments on Mn made several metals' volumes over 5% too large in our tests."], "caution": "The crystal's structure or ground state is in some doubt; see the notes after the results.", "values": {"replaces": "Ge", "heat_of_solution_from_its_element_eV": -0.52, "chemical_potential_of_the_replaced_atom_for_that_heat_from_its_element_eV": 0.0, "heat_of_solution_at_saturation_eV": 0.61, "change_of_volume_Å3_per_solute_atom": -4.4}, "structure": {"cell": {"a": 4.855}, "sites": [["Mn", "4a", 0.3619, 0.3619, 0.3619], ["Ge", "4a", 0.6558, 0.6558, 0.6558]], "relaxed_in": "r²SCAN", "starting_structure": "a calculated one from the Materials Project"}, "ground_state": {"method": "r²SCAN", "program": "dft", "energy_above_hull_meV_per_atom": 88, "magnetic_order": "antiferromagnetic"}, "notes_on_the_results": {"notes": ["Its heat of solution on Ge is −0.52 eV, counted from black P (space group Cmce; measured enthalpies usually start from red P or else from white P, which lies higher), so dissolving it gives off heat. By these energies the host lies above a mixture of other phases, and so can't grow in equilibrium. The conditions that those would set stand in for its growth, with a chemical potential, counted from the element at 0 K, of 0.00 eV for Ge. The heat would be −0.43 eV on Ge, 1.58 eV on Mn and 1.74 eV on Mn. At saturation the heat on Ge is 0.61 eV, with chemical potentials, counted from the elements at 0 K, of −1.13 eV for P and 0.00 eV for Ge, in equilibrium with elemental Ge, solid Mn₅Ge₃ from the Materials Project and solid Mn₆Ge₂P (structure by analogy). That heat depends on how stable solid Mn₆Ge₂P really is, for which only a predicted structure was used. The higher the heat at saturation, the less dissolves. The host lies 88 meV per atom above its competing phases of other formulas, and is taken as level with them for the chemical potentials, which is a convention: setting them by the host and some of those phases could move a heat by many times that much.", "With the P on Ge, relaxing moves the nearest atoms: 7 Mn by 0.10 Å inwards on average. The P stays on the site, and as nearest neighbours has 7 Mn at 2.34 to 2.70 Å. By the cell's stress and the host's bulk modulus, each atom of P would shrink the crystal by 4.4 Å³, or 31% of a mean atom's volume. The P has next to no moment.", "On Ge the P would change the volume by −4.0 Å³, has next to no moment, and has 7 Mn at 2.40 to 2.66 Å and 5 Ge at 3.01 to 3.08 Å. On Mn it would change the volume by +13.4 Å³, ends 0.75 Å off the site, has next to no moment, and has 2 Mn at 2.31 to 2.59 Å and 4 Ge at 2.46 to 2.63 Å. On Mn it would change the volume by +14.5 Å³, ends 0.77 Å off the site, has a moment of 0.11 μB, and has 2 Mn at 2.35 to 2.45 Å and 5 Ge at 2.46 to 2.74 Å.", "No site between the atoms was calculated. Each cell was relaxed again after the P had been pushed 0.3 Å off its place, so that no symmetry could hold it. That gained no more than 0.02 eV. A lower form may still have been missed. Zero-point motion and the entropy of vibrations are left out.", "The remaining notes are on the crystal's structure and ground state.", "Another structure of this formula, one built by analogy with a form of NiGe, in space group P6_3/mmc, lies 57 meV per atom below the crystal.", "In its magnetic order, a distortion strains the crystal by up to 1.0% and shifts atoms by up to 0.04 Å, which is averaged out in the structure that is given."]}, "run_times": {"this_property": ["Choice of a supercell: 2 s on 16 vCPUs (Intel Xeon).", "r²SCAN single point (16 atoms, 576 k-points, spin-polarised): 50 s on 16 vCPUs (AMD EPYC).", "r²SCAN single point, 6 runs (spin-polarised): from 41 s (16 atoms, 576 k-points) to 9.7 min (64 atoms, 144 k-points) on 16 vCPUs (AMD EPYC), summing to 38 min.", "r²SCAN relaxation in a fixed cell, 12 runs (64 atoms, 16 k-points, spin-polarised): from 99 s (4 steps) to 6.1 min (12 steps) on 16 vCPUs (AMD EPYC), summing to 36 min.", "Together these used 20 vCPU-hours.", "Its runs, timed or not, include those on the perfect crystal, but not any shared ones behind its elements' energies and its competing phases."]}}